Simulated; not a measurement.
{"formula": "NaIn2TiI6", "space_group": "P1", "property": "effective masses", "method": {"name": "r²SCAN+U+rVV10 without spin–orbit coupling or phonons, as the bare bands' conductivity masses, averaged over each edge's carriers at 300 K", "program": "The DFT code and BoltzTraP2 26.3.1"}, "notes": ["A carrier's mass is the harmonic mean over directions.", "The distance to the next band is the least at one k-point, among the states within 0.1 eV of the edge.", "A density-of-states mass is that of one band with both spins which would hold as many carriers.", "Spin–orbit coupling on its heavy atoms can change the masses markedly.", "The moments are held in their order, which a real crystal may have lost at 300 K. Another order, even of nearly the same energy, can halve or double a heavy mass.", "These masses can depend strongly on the U, and with the same U two codes differed by a quarter in one of our tests. Real carriers in such a crystal may hop as small polarons, which are left out.", "Coordinates of k are in the reciprocal axes of the conventional cell.", "The remaining notes are on the crystal's structure and ground state.", "In our tests on five chlorides and bromides, the gap in r²SCAN with a U was up to 1.5 eV too narrow.", "r²SCAN+U+rVV10 can choose the wrong magnetic order, or give one to a crystal that really has none.", "A U can give moments to a compound with one d electron that really has none, as it does the metal SrVO₃, and VO₂, whose ions really pair.", "With a U, an order of the d orbitals can distort a crystal far more than it really does."], "caution": "Some of these results are doubtful; see the notes after them.", "structure": {"cell": {"a": 8.056, "b": 8.059, "c": 8.08, "alpha": 61.24, "beta": 61.09, "gamma": 61.32}, "sites": [["Na", "1a", 0, 0, 0], ["In", "1a", 0.2141, 0.2099, 0.2124], ["In", "1a", 0.7242, 0.7211, 0.7271], ["Ti", "1a", 0.5065, 0.5058, 0.5048], ["I", "1a", 0.1847, 0.3535, 0.7366], ["I", "1a", 0.2915, 0.8373, 0.6456], ["I", "1a", 0.3544, 0.7428, 0.1802], ["I", "1a", 0.6481, 0.2887, 0.8384], ["I", "1a", 0.7392, 0.182, 0.3551], ["I", "1a", 0.8385, 0.6461, 0.2892]], "relaxed_in": "r²SCAN+U+rVV10 (U = 1.4 eV on Ti)", "starting_structure": "a calculated one from the Alexandria database"}, "values": {"electron_mass_mₑ": 4.7, "electron_masses_by_direction_mₑ": {"at 14° from [10−1]": 3.2, "at 15° from the normal to the ac plane": 4.4, "at 20° from [101]": 9.5}, "electron_density_of_states_mass_mₑ": 2.4, "effective_density_of_conduction_states_at_300_K_per_cm3": 9.2e+19, "conduction_bottom_at": "Γ", "distance_to_the_next_conduction_band_of_its_spin_eV": 0.08, "distance_to_the_conduction_bottom_of_the_other_spin_eV": 0.72, "hole_mass_mₑ": 3.0, "hole_masses_by_direction_mₑ": {"at 9° from [01−1]": 1.8, "at 22° from the normal to the bc plane": 2.5, "at 2° from [111]": 20}, "hole_density_of_states_mass_mₑ": 3.0, "effective_density_of_valence_states_at_300_K_per_cm3": 1.3e+20, "valence_top_at": "zone-boundary point k = (0.5, 0.5, 0)", "distance_to_the_next_valence_band_of_its_spin_eV": 0.11, "distance_to_the_valence_top_of_the_other_spin_eV": 0.12}, "ground_state": {"method": "r²SCAN+U+rVV10", "program": "dft", "energy_above_hull_meV_per_atom": 65, "magnetic_order": "ferromagnetic", "kind_of_order_is_decided_in_this_method": false}, "notes_on_the_results": {"notes": ["The remaining notes are on the crystal's structure and ground state.", "The crystal's structure is within 0.1 Å of space group R3.", "The crystal's relaxation began in space group R3 with 10 atoms in the primitive cell, and didn't keep that symmetry.", "The magnetic order is undecided, since the lowest states are too close to rank with confidence. The spins lie 8.1 Å or more apart and hardly couple, so they would be paramagnetic at all but the lowest temperatures.", "The gap depends on the order: in r²SCAN+U+rVV10 and on the same k-points, another state, with opposed spins and no net moment, has a gap that is 0.15 eV wider."], "on_the_method": {"known_error": "We have no test on magnets or on bands as narrow as its electrons', whose masses depend strongly on the functional and the U, and whose real carriers often hop as small polarons."}}, "run_times": {"this_property": ["r²SCAN+U+rVV10 single point with band energies, 6 runs (10 atoms, 144 k-points, spin-polarised): from 33 s (bands at 1 k-point) to 2.6 min (bands at 320 k-points) on 16 vCPUs (Intel Xeon), summing to 9.3 min.", "BoltzTraP2, band interpolation and Boltzmann transport (10 atoms, 6 bands, 589 irreducible k-points): 9 s on 4 vCPUs (Intel Xeon).", "Together these used 2.5 vCPU-hours."]}}